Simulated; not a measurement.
{"formula": "K6BaCl8", "space_group": "Fm-3m", "property": "electric field gradients and quadrupole couplings", "method": {"name": "r²SCAN+rVV10", "program": "dft", "known_error": "In our tests on 74 crystals, 83 quadrupole couplings of various elements lay typically 10% from the measured ones, and within 25% four times in five, though small ones can be far off."}, "notes": ["The gradients are for atoms at rest. Vzz is the tensor's principal value of largest size. A coupling is the size of eQVzz/h, for the isotope's tabulated quadrupole moment Q (Stone, IAEA, INDC(NDS)-0833, 2021). A site's number counts its element's sites in the structure's order.", "The remaining notes are on the crystal's structure and ground state.", "The gap of a halide in r²SCAN+rVV10 is typically 25 to 35% too narrow, by our tests."], "caution": "Some of these results are doubtful; see the notes after them.", "structure": {"cell": {"a": 12.573}, "sites": [["K", "24d", 0, 0.25, 0.25], ["Ba", "4a", 0, 0, 0], ["Cl", "8c", 0.25, 0.25, 0.25], ["Cl", "24e", 0.2401, 0, 0]], "relaxed_in": "r²SCAN+rVV10", "starting_structure": "a calculated one from the Alexandria database"}, "values": {"sites": {"K": {"Vzz_1e21_V_per_m2": 0.031, "asymmetry": 0.81, "isotope": "39K", "quadrupole_coupling_size_MHz": 0.045, "highest_NQR_line_MHz": 0.025}, "Ba": {"Vzz_1e21_V_per_m2": 0.0}, "Cl1": {"Vzz_1e21_V_per_m2": 0.0}, "Cl2": {"Vzz_1e21_V_per_m2": -1.08, "asymmetry": 0.0, "Vzz_axis": "along ⟨100⟩ (towards a neighbouring Ba)", "isotope": "35Cl", "quadrupole_coupling_size_MHz": 2.13, "highest_NQR_line_MHz": 1.06}}}, "ground_state": {"method": "r²SCAN+rVV10", "program": "dft", "energy_above_hull_meV_per_atom": 50, "magnetic_order": "none"}, "notes_on_the_results": {"notes": ["By Löwdin's projections, Cl2's p orbital along the axis of Vzz holds 1.89 electrons, and the two across it 1.91 each on average. These counts move charge from anions to cations, so they compare only between sites with like neighbours, and to about 0.03 electron. In our tests an imbalance of under 0.2 electron followed the gradient poorly.", "Where the asymmetry is near 1, Vzz's sign and axis say little."]}, "run_times": {"this_property": ["r²SCAN+rVV10 single point with electric field gradients (15 atoms, 5×5×5 k-mesh): 24 s on 4 vCPUs (Intel Xeon).", "r²SCAN+rVV10 single point (15 atoms, 5×5×5 k-mesh): 37 s on 4 vCPUs (Intel Xeon).", "Together these used 4.1 vCPU-minutes."]}}